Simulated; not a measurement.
{"formula": "Sr2PdAs2", "space_group": "C2/m", "property": "electric field gradients and quadrupole couplings", "method": {"name": "r²SCAN+rVV10", "program": "dft", "known_error": "In our tests on 74 crystals, 83 quadrupole couplings of various elements lay typically 10% from the measured ones, and within 25% four times in five, though small ones can be far off."}, "notes": ["The gradients are for atoms at rest. Vzz is the tensor's principal value of largest size. A coupling is the size of eQVzz/h, for the isotope's tabulated quadrupole moment Q (Stone, IAEA, INDC(NDS)-0833, 2021). A site's number counts its element's sites in the structure's order."], "caution": "Some of these results are doubtful; see the notes after them.", "structure": {"cell": {"a": 11.542, "b": 4.215, "c": 11.222, "beta": 111.1}, "sites": [["Sr", "4i", 0.0846, 0, 0.4013], ["Sr", "4i", 0.3037, 0, 0.8575], ["Pd", "4i", 0.4247, 0, 0.1825], ["As", "4i", 0.0419, 0, 0.9125], ["As", "4i", 0.3409, 0, 0.3582]], "relaxed_in": "r²SCAN+rVV10", "starting_structure": "a calculated one from the Alexandria database"}, "values": {"sites": {"Sr1": {"Vzz_1e21_V_per_m2": -3.57, "asymmetry": 0.18, "isotope": "87Sr", "quadrupole_coupling_size_MHz": 26.3, "highest_NQR_line_MHz": 4.38}, "Sr2": {"Vzz_1e21_V_per_m2": 2.34, "asymmetry": 0.76, "isotope": "87Sr", "quadrupole_coupling_size_MHz": 17.2, "highest_NQR_line_MHz": 2.73}, "Pd": {"Vzz_1e21_V_per_m2": null}, "As1": {"Vzz_1e21_V_per_m2": 16.6, "asymmetry": 0.49, "Vzz_axis": "towards a neighbouring As", "isotope": "75As", "quadrupole_coupling_size_MHz": 125, "highest_NQR_line_MHz": 65.0}, "As2": {"Vzz_1e21_V_per_m2": -6.28, "asymmetry": 0.68, "Vzz_axis": "at 76° to its shortest bond (to Pd)", "isotope": "75As", "quadrupole_coupling_size_MHz": 47.2, "highest_NQR_line_MHz": 25.4}}}, "ground_state": {"method": "r²SCAN+rVV10", "program": "dft", "energy_above_hull_meV_per_atom": 45, "magnetic_order": "none"}, "notes_on_the_results": {"notes": ["In 10²¹ V/m², Vzz comes out as +10.6 (asymmetry 0.93) at Pd. That isn't given as a value, since it's what is left of large parts that cancel, on which our codes have disagreed.", "By Löwdin's projections, As1's p orbital along the axis of Vzz holds 1.01 electrons, and the two across it 1.32 each on average; As2's p orbital along the axis of Vzz holds 1.37 electrons, and the two across it 1.29 each on average. These counts move charge from anions to cations, so they compare only between sites with like neighbours, and to about 0.03 electron. In our tests such counts followed large changes of a gradient, but not always those of about 10%.", "At Sr1 and Sr2, a coarser mesh of k-points may change the gradient by up to a quarter, or by 0.04 × 10²¹ V/m² where it is small.", "Where the asymmetry is near 1, Vzz's sign and axis say little."]}, "run_times": {"this_property": ["r²SCAN+rVV10 single point with electric field gradients, 2 runs (10 atoms): 23 s (800 k-points) and 49 s (1,680 k-points) on 16 vCPUs (AMD EPYC).", "r²SCAN+rVV10 single point (10 atoms, 400 k-points): 23 s on 16 vCPUs (AMD EPYC).", "Together these used 25 vCPU-minutes."]}}